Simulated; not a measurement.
{"defect": "a vacancy of O", "place": "2.3 Å into the amorphous HfO₂ from interface 2, the lower cation-terminated (001) face of GaAs under HfO₂", "stack": "HfO₂ on Ga-terminated GaAs(001)", "series": ["the O vacancy in a stack of HfO₂ on Ga-terminated GaAs(001), by its depth at interface 2, the lower cation-terminated (001) face of GaAs under HfO₂"], "model": "The clean cell has 215 atoms and is 11.3 × 11.3 Å in the plane. It repeats 15 Å of GaAs and 13 Å of amorphous HfO₂, with no vacuum. The cell is a periodic stack of 15 Å of GaAs(001), at its own r²SCAN lattice in the plane, and 13 Å of amorphous HfO₂, of about 9.5 g/cm³. The channel's two faces have 30 Ga–O and 2 Ga–H bonds. The film has just enough oxygen to close every shell. The learned potentials NEP89 and PET-MAD melted the film and cooled it over about 160 ps, with restraints that kept the faces' chosen bonds, the layers and a small dipole, and kept it from crystallising. It was chosen from several such quenches for a clean gap and a weak field in the channel, in r²SCAN. r²SCAN made and undid 12 defects in it, to let it settle, and relaxed its atoms and its period. A real interface has many local structures, and this is only one model.", "method": "Plane-wave PAW DFT in our DFT code, with waves that fade out about a cutoff of 510 eV and end at 561, the one k-point (¼, ¼, ¼) and 0.01 eV of Gaussian smearing. The meta-GGA r²SCAN and the screened hybrid HSE06 each relaxed all the atoms, at a fixed lattice. The learned potential PET-MAD, which knows no charge, relaxed 34 starts near this site and proposed 5 forms. Rough neutral single points, and then the relaxed states' orbitals, suggested which charges could be stable with the Fermi level between about -1.6 and 2.8 eV on HSE06's scale below. No charge past ±4 was tried, nor past ±2 in a cell that differs from the clean one only by an O atom or an added H. r²SCAN relaxed the likeliest forms, and some that were built by rule, with the charge +2, +1 or 0. In each charge that it held, it also relaxed any new form among the lowest two that another learned potential found from those forms and 32 or more distortions. That search had two rounds, whose starts and forms are counted together, repeats included. The second had more and other distortions, and handed up to twice as many forms to r²SCAN. HSE06 relaxed the lowest of them and further starts, with the charge +2, +1 or 0. Each charge's lowest state was then solved again, in every functional, with a free spin and a search for lower electronic states. A charge counts only if it stays at the defect. Its periodic images are removed by this study's own solution of Komsa and Pasquarello's model, with a Gaussian charge and a fitted dipole between layers of calculated permittivity, lined up at the far atoms. As a check, HSE06 relaxed each state again in a cell of twice the area, without that search. A layer's band edges are calculated apart, in the same functional on a k-mesh, and lined up by the potential at its inner atoms. They are the bulk material's, and lack a thin layer's confinement, though a monolayer's are those of the lone sheet. A crystal's have r²SCAN's shift from spin–orbit coupling, which nothing else has, and a glass's lie in the tails of its bands. No energy has vibrations or temperature.", "known_errors": "Against 10 measured levels of dangling bonds at Si and SiC under SiO₂, HSE06 was 0.58 eV off on average (28% of the gap). That failed our check, as it did no better between like cases than predicting no change. On Si its +1/0 levels were on average 0.31 eV too low (28%), and its 0/−1 levels 0.13 eV too high (12%). On SiC those of a C adatom over a second-layer C, which may not be the measured centre, were 2.01 eV too high (62%). Against 46 measured levels of main-group defects in bulk crystals, placed in the middle of such stacks' channels, HSE06 gave a value for 43, and was 0.13 eV off on average (7% of the gap). That missed our marks, but beat predicting no change between like cases. Against 24 measured levels of transition metals placed likewise, HSE06 was 0.18 eV off on average (13% of the gap). That passed our check. Against 9 measured levels in insulators, which are less surely assigned, HSE06 gave a value for 7, and was 0.54 eV off on average (8% of the insulator's calculated gap), mostly too low. That missed our marks, but beat predicting no change between like cases. Against 36 measured valence offsets at insulators, HSE06 was 0.73 eV off on average (36% of their size), mostly too low. That missed our marks, but beat predicting no change between like cases. HSE06's isotropic hyperfine couplings were a median of 22% from 9 measured ones. That missed our marks, but beat predicting no change between like cases. This stack's HSE06 barrier for holes from GaAs into amorphous HfO₂, as a mean over its interfaces, is 0.19 eV (8%) under the median of 3 laboratories' measurements, which span 0.8 eV. This stack's HSE06 barrier for electrons from the valence edge of GaAs into amorphous HfO₂, as a mean over its interfaces, is 0.06 eV (2%) over one laboratory's measurement. A 4×4 k-mesh moved r²SCAN's formation energies of seven defects by up to 0.03 eV (about 1%) in a stack on Si that is 12 Å wide, and a Si vacancy's by 0.18 eV (about 5%) in one of 11 Å. The search for forms had one round unless the method says two, and it can miss a lower one, above all in a glass. After one round, a harder search put some charge over 0.1 eV lower in r²SCAN in 18 of 70 random defects, by 0.55 eV on average (19% of those formation energies) and up to 1.3. After two, a third round did so in 8 of 50 others, by 0.47 eV on average (23% of those formation energies) and up to 1.0. A state with fewer than two unpaired electrons had our DFT code's light search for lower electronic states, and its standard one lowered none of 180 such states. In 139 defects, VASP's r²SCAN levels on the same structures differed by 0.02 eV on average (0.8% of the first layer's HSE06 gap).", "notes": ["In HSE06's charge +2 and +1 every held start rebonded, so that the defect left the site at which it was made, or spread into the glass. A level to a charge that stayed includes that rearrangement, which needn't be undone when the carrier returns.", "In charge +1 the atoms ended in different forms in HSE06 and r²SCAN, so part of their difference is one of structure.", "In HSE06's charge +2 and +1 one of the stack's own H atoms has left its bond (H112–Hf195), which makes another defect. Its energy and levels include that reaction.", "A cell of twice the area moves HSE06's energy of charge +2 by -0.18 eV, so the values aren't converged to better than that.", "In a cell of twice the area, charge +1 didn't stay at the defect or gave no result, so it may be bound only by the small cell.", "No vacancy was annealed. An ionic glass can close up around an ionised one, so charge +2 may reach lower forms, which would raise its levels. In two bulk cells of amorphous IGZO, anneals gained 0.5 to 0.9 eV, though much of that may have been the glass's own ageing.", "The defect may have further levels in its own layer's wider gap, since a charge whose orbital lies in the bands of GaAs can't be kept on it here.", "A level within about 1 eV of an edge of amorphous HfO₂ may be that of a carrier which the glass traps by itself, beside the defect.", "At a level outside the gap of GaAs, one of the two charges would in time give its carrier to those bands. It stays at the defect here, since this thin cell's gap is wider or its own atoms hold it."], "conventions": "Edges, levels and orbitals count from each functional's own valence edge of GaAs, where that layer comes nearest to the defect. A formation energy has the Fermi level there, and exchanges atoms with O₂ molecules. Atoms keep their numbers in the clean stack. The near atoms' places count from the defect's centre, with z across the layers. Each is at its periodic image nearest that, so a bond may cross the cell's edge. An IAO charge is an atom's charge in our DFT code's intrinsic atomic orbitals. A distortion includes any shift of whole layers against each other, which so small a cell can exaggerate.", "the_site_in_the_clean_stack_in_HSE06": {"atoms": [{"atom": "O171", "bonds_angstrom": ["Hf 2.021", "Hf 2.032", "Hf 2.222"], "bond_angles_degrees": [103.1, 117.0, 139.8], "iao_charge": -0.77}], "distances_between_its_neighbours_angstrom": [3.33, 3.63, 3.81]}, "band_edges_eV": {"HSE06": {"GaAs": {"valence": 0.0, "conduction": 1.25}, "amorphous HfO₂": {"valence": -2.18, "conduction": 3.37}}, "HISS": {"GaAs": {"valence": 0.0, "conduction": 1.62}, "amorphous HfO₂": {"valence": -2.57, "conduction": 3.79}}, "TASK": {"GaAs": {"valence": 0.0, "conduction": 1.56}, "amorphous HfO₂": {"valence": -1.77, "conduction": 3.55}}, "r²SCAN": {"GaAs": {"valence": 0.0, "conduction": 0.85}, "amorphous HfO₂": {"valence": -1.65, "conduction": 2.8}}, "G₀W₀ from HSE06, in the bulk crystal, on HSE06's scale, with no like correction to the defect's levels": {"known_error": "G₀W₀'s edges aren't shown to be better than the hybrids'. It has no vertex terms or vibrations, its gap of Si is 1.41 eV, or 26% over the 1.12 measured at room temperature, and a start from r²SCAN made seven crystals' gaps 6 to 15% narrower.", "GaAs": {"valence": -0.58, "conduction": 0.91}}}, "lowest held charges as the Fermi level rises through the gap of GaAs": {"HSE06": ["+2"], "HISS": ["+2"], "TASK": ["+2"], "r²SCAN": ["+2"]}, "charge_transition_levels": [{"charges": "+2/+1", "eV": {"HSE06": 2.53, "HISS": 2.78, "TASK": 2.44, "r²SCAN": 3.13}, "against GaAs": {"over the conduction edge": ["HSE06", "HISS", "TASK", "r²SCAN"]}, "in_HSE06": {"both_charges_can_be_the_lowest": false, "note": "The two charges differ in their bonds, so the distortion and any relaxation energy include that rebonding, which may have a barrier.", "from the edges of GaAs, eV": {"over_valence": 2.53, "under_conduction": -1.28}, "from the edges of amorphous HfO₂, eV": {"over_valence": 4.71, "under_conduction": 0.84}, "at the fixed atoms of charge +1": {"vertical_level_eV": 1.09, "relaxation_energy_eV": 1.44}}}, {"charges": "+2/0", "eV": {"HSE06": 2.39, "HISS": 2.61, "TASK": 2.39, "r²SCAN": 2.1}, "against GaAs": {"over the conduction edge": ["HSE06", "HISS", "TASK", "r²SCAN"]}, "in_HSE06": {"both_charges_can_be_the_lowest": true, "mass_weighted_distortion_angstrom_root_u": 21.7, "note": "The two charges differ in their bonds, so the distortion and any relaxation energy include that rebonding, which may have a barrier.", "from the edges of GaAs, eV": {"over_valence": 2.39, "under_conduction": -1.14}, "from the edges of amorphous HfO₂, eV": {"over_valence": 4.57, "under_conduction": 0.98}, "eV in a cell of twice the area": 2.47}}, {"charges": "+1/0", "eV": {"HSE06": 2.25, "HISS": 2.45, "TASK": 2.33, "r²SCAN": 1.06}, "against GaAs": {"over the conduction edge": ["HSE06", "HISS", "TASK", "r²SCAN"]}, "in_HSE06": {"both_charges_can_be_the_lowest": false, "note": "The two charges differ in their bonds, so the distortion and any relaxation energy include that rebonding, which may have a barrier.", "from the edges of GaAs, eV": {"over_valence": 2.25, "under_conduction": -1.0}, "from the edges of amorphous HfO₂, eV": {"over_valence": 4.43, "under_conduction": 1.12}, "at the fixed atoms of charge 0": {"vertical_level_eV": 0.35}}}], "charge_states": [{"charge": "+2", "formation_energy_eV": {"HSE06": 1.95, "HISS": 1.91, "r²SCAN": 2.78}, "in_HSE06": {"net_spin_moment_mu_B": 0, "atoms": [{"atom": "Hf212", "bonds_angstrom": {"O214": 1.918, "O210": 2.051, "O175": 2.078, "O109": 2.137, "O103": 2.188, "O172": 2.231}, "iao_charge": 1.5, "iao_charge_in_the_clean_stack": 1.56}, {"atom": "Hf191", "bonds_angstrom": {"O164": 2.056, "O210": 2.077, "O110": 2.104, "O197": 2.105, "O158": 2.112, "O105": 2.133}, "iao_charge": 1.59, "iao_charge_in_the_clean_stack": 1.59}, {"atom": "Hf113", "bonds_angstrom": {"O154": 2.019, "O168": 2.11, "O101": 2.111, "O208": 2.112, "O210": 2.179, "H112": 2.259, "O164": 2.344}, "iao_charge": 1.57, "iao_charge_in_the_clean_stack": 1.55}, {"atom": "H112", "bonds_angstrom": {"Ga8": 1.637, "Hf113": 2.259}, "bond_angles_degrees": [101.3], "iao_charge": -0.18, "iao_charge_in_the_clean_stack": -0.16}, {"atom": "Hf195", "bonds_angstrom": {"O133": 2.045, "O186": 2.061, "O136": 2.061, "O111": 2.086, "O208": 2.128, "O184": 2.157}, "iao_charge": 1.53, "iao_charge_in_the_clean_stack": 1.52}, {"atom": "Hf115", "bonds_angstrom": {"O143": 1.945, "O107": 1.976, "O110": 2.068, "O133": 2.068, "O197": 2.181}, "iao_charge": 1.59, "iao_charge_in_the_clean_stack": 1.58}, {"atom": "O208", "bonds_angstrom": {"Hf113": 2.112, "Hf195": 2.128, "Hf153": 2.207}, "bond_angles_degrees": [99.9, 101.0, 125.3], "iao_charge": -0.8, "iao_charge_in_the_clean_stack": -0.8}, {"atom": "O120", "bonds_angstrom": {"Hf127": 1.953, "Hf182": 2.007}, "bond_angles_degrees": [107.4], "iao_charge": -0.75, "iao_charge_in_the_clean_stack": -0.81}], "distances_across_the_defect_angstrom": {"Hf191–Hf113": 3.36, "Hf212–Hf191": 3.56, "Hf212–Hf113": 3.92}, "new_bonds_angstrom": {"H112–Hf113": 2.26, "Hf113–O164": 2.34, "O136–Hf209": 2.57, "O172–Hf212": 2.23, "Hf191–O210": 2.08}, "broken_bonds_angstrom": {"H112–Hf195": 2.77, "Hf115–O208": 2.91, "O120–Hf169": 2.98, "Hf128–O214": 3.36, "Hf145–O184": 3.5, "O161–Hf189": 2.84, "Hf189–O204": 3.2, "Hf195–O210": 4.85}, "largest_move_of_a_host_atom_angstrom": {"within 5 Å": 2.42, "beyond": 0.68}, "included_correction_for_periodic_images_eV": 0.17, "near_atoms_angstrom": {"O210": [-0.19, 0.09, 0.16], "Hf191": [1.31, -1.32, -0.09], "Hf113": [0.86, 2.0, 0.21], "Hf212": [-2.15, -0.52, 0.06], "O164": [2.08, 0.38, -0.96], "O101": [1.13, 1.4, 2.22], "O158": [0.76, -1.84, -2.06], "O168": [0.48, 2.23, -1.85], "O110": [0.43, -2.69, 1.23], "O105": [2.83, -0.46, 1.15], "O172": [-1.75, -2.44, -1.01], "O103": [-1.96, -1.48, 2.02], "H112": [-0.82, 2.73, 1.55], "O214": [-2.92, 0.31, -1.48], "O109": [-3.18, 0.9, 1.28], "Hf165": [2.01, 1.09, -2.84], "Ga1": [2.29, 0.08, 2.85], "O154": [2.8, 2.53, 0.33], "Ga6": [-0.63, -2.53, 2.8], "Ga8": [-0.18, 2.45, 3.03], "O197": [2.3, -3.15, -0.43], "Hf182": [-1.11, -2.32, -3.02], "O208": [0.24, 3.99, -0.1], "O175": [-3.9, -1.64, 0.01], "O184": [-2.9, 3.07, -1.11], "O120": [-2.34, -0.87, -3.66], "Hf115": [0.84, -4.54, 0.39], "Hf153": [0.86, 4.26, -2.2], "Hf195": [-1.78, 4.66, -0.18], "O133": [-1.19, -4.88, 0.6], "O111": [-3.1, 4.11, 1.34], "O136": [-1.2, 4.72, -2.16], "Hf127": [-1.45, 0.05, -5.13], "O143": [1.02, -5.08, -1.47], "O107": [2.24, -5.65, 1.23], "O186": [-3.28, -5.43, -0.84]}}, "change of HSE06's formation energy in a cell of twice the area, eV": -0.18}, {"charge": "+1", "formation_energy_eV": {"HSE06": 4.47, "HISS": 4.69, "r²SCAN": 5.92}, "in_HSE06": {"net_spin_moment_mu_B": 1, "atoms": [{"atom": "Hf212", "bonds_angstrom": {"O214": 1.933, "O210": 2.061, "O175": 2.131, "O103": 2.182, "O172": 2.228, "O109": 2.279}, "iao_charge": 1.39, "iao_charge_in_the_clean_stack": 1.56}, {"atom": "Hf191", "bonds_angstrom": {"O164": 2.074, "O158": 2.084, "O110": 2.153, "O210": 2.165, "O197": 2.167, "O105": 2.356}, "iao_charge": 1.36, "iao_charge_in_the_clean_stack": 1.59}, {"atom": "Hf113", "bonds_angstrom": {"O210": 2.032, "O154": 2.032, "O208": 2.121, "O101": 2.127, "O168": 2.136, "H112": 2.318, "O164": 2.379}, "iao_charge": 1.56, "iao_charge_in_the_clean_stack": 1.55}, {"atom": "H112", "bonds_angstrom": {"Ga8": 1.614, "Hf113": 2.318}, "bond_angles_degrees": [100.1], "iao_charge": -0.17, "iao_charge_in_the_clean_stack": -0.16}, {"atom": "Hf195", "bonds_angstrom": {"O133": 2.038, "O186": 2.059, "O136": 2.079, "O111": 2.088, "O208": 2.126, "O184": 2.153}, "iao_charge": 1.52, "iao_charge_in_the_clean_stack": 1.52}, {"atom": "O120", "bonds_angstrom": {"Hf127": 1.941, "Hf182": 2.011}, "bond_angles_degrees": [107.3], "iao_charge": -0.74, "iao_charge_in_the_clean_stack": -0.81}, {"atom": "Hf169", "bonds_angstrom": {"O214": 2.02, "O149": 2.063, "O176": 2.103, "O175": 2.112, "O146": 2.208, "O138": 2.211}, "iao_charge": 1.58, "iao_charge_in_the_clean_stack": 1.57}, {"atom": "Hf128", "bonds_angstrom": {"O166": 1.963, "O188": 1.989, "O132": 2.02, "O184": 2.088, "O136": 2.144}, "iao_charge": 1.58, "iao_charge_in_the_clean_stack": 1.58}], "distances_across_the_defect_angstrom": {"Hf212–Hf191": 3.2, "Hf191–Hf113": 3.4, "Hf212–Hf113": 3.94}, "new_bonds_angstrom": {"H112–Hf113": 2.32, "Hf113–O164": 2.38, "O136–Hf209": 2.49, "O172–Hf212": 2.23, "Hf191–O210": 2.17}, "broken_bonds_angstrom": {"H112–Hf195": 2.74, "O120–Hf169": 3.01, "Hf128–O214": 3.37, "Hf145–O184": 3.58, "Hf189–O204": 3.02, "Hf195–O210": 4.65}, "largest_move_of_a_host_atom_angstrom": {"within 5 Å": 2.21, "beyond": 0.69}, "hirshfeld_spins": {"Hf191": 0.43, "Hf212": 0.25}, "hyperfine_couplings_MHz": [{"atom": "Hf191", "isotope": "Hf-177", "isotropic": 177.2, "principal_values": [163.4, 175.8, 192.4]}, {"atom": "Hf212", "isotope": "Hf-177", "isotropic": 61.7, "principal_values": [49.1, 58.1, 78.0]}, {"atom": "O172", "isotope": "O-17", "isotropic": -27.3, "principal_values": [-34.4, -23.9, -23.5]}, {"atom": "O210", "isotope": "O-17", "isotropic": -15.7, "principal_values": [-29.0, -9.3, -8.8]}], "localised_orbitals": [{"eV": 1.42, "spin": "up", "filling": 1.0, "share_on_the_near_atoms": 0.89, "largest_shares": {"Hf191": 0.35, "Hf212": 0.19, "O210": 0.1, "O172": 0.07}}], "included_correction_for_periodic_images_eV": 0.03, "near_atoms_angstrom": {"O210": [-0.21, 0.33, 0.31], "Hf191": [1.13, -1.31, -0.15], "Hf212": [-1.99, -0.64, 0.0], "Hf113": [0.87, 2.05, 0.25], "O164": [2.03, 0.37, -0.96], "O158": [0.72, -1.85, -2.12], "O168": [0.49, 2.26, -1.85], "O101": [1.19, 1.54, 2.29], "O105": [2.83, -0.38, 1.19], "O110": [0.48, -2.77, 1.29], "O103": [-1.92, -1.51, 2.0], "O214": [-2.84, 0.2, -1.52], "O172": [-1.85, -2.57, -1.12], "H112": [-0.8, 2.89, 1.63], "O109": [-3.15, 0.88, 1.24], "Hf165": [2.01, 1.08, -2.82], "Ga1": [2.29, 0.15, 2.86], "O154": [2.84, 2.53, 0.34], "Ga6": [-0.6, -2.56, 2.81], "O197": [2.24, -3.15, -0.46], "Ga8": [-0.17, 2.52, 3.07], "Hf182": [-1.14, -2.35, -3.08], "O208": [0.23, 4.05, -0.11], "O175": [-3.88, -1.64, 0.04], "O184": [-2.87, 3.03, -1.11], "O120": [-2.39, -0.92, -3.76], "Hf169": [-4.61, -0.75, -1.73], "Hf128": [-2.3, 3.13, -3.12], "Hf195": [-1.8, 4.67, -0.2], "O176": [4.88, -0.96, -0.75], "O133": [-1.22, -4.89, 0.6], "O132": [-1.45, 2.05, -4.59], "O111": [-3.11, 4.11, 1.33], "O136": [-1.21, 4.72, -2.19], "Hf127": [-1.45, 0.04, -5.16], "O138": [-5.18, 1.29, -1.1], "O166": [-4.09, 2.71, -3.81], "O149": [-5.02, -2.22, -3.12], "O186": [-3.32, -5.46, -0.86], "O146": [5.64, 0.04, -3.48], "O188": [-2.79, 4.78, -4.12]}}}, {"charge": "0", "formation_energy_eV": {"HSE06": 6.72, "HISS": 7.14, "r²SCAN": 6.98}, "in_HSE06": {"net_spin_moment_mu_B": 0, "atoms": [{"atom": "Hf212", "bonds_angstrom": {"O214": 2.03, "O109": 2.07, "O210": 2.085, "O175": 2.147, "O103": 2.346, "Hf191": 3.664}, "iao_charge": 1.28, "iao_charge_in_the_clean_stack": 1.56}, {"atom": "Hf191", "bonds_angstrom": {"O164": 2.022, "O197": 2.091, "O158": 2.112, "O110": 2.131, "O105": 2.169, "Hf212": 3.664}, "iao_charge": 1.32, "iao_charge_in_the_clean_stack": 1.59}, {"atom": "Hf113", "bonds_angstrom": {"O168": 2.048, "O210": 2.103, "O101": 2.107, "O208": 2.109, "O154": 2.115, "O164": 2.395}, "iao_charge": 1.36, "iao_charge_in_the_clean_stack": 1.55}], "distances_across_the_defect_angstrom": {"Hf212–Hf113": 3.33, "Hf191–Hf113": 3.43, "Hf212–Hf191": 3.66}, "new_bonds_angstrom": {"Hf113–O164": 2.4}, "largest_move_of_a_host_atom_angstrom": {"within 5 Å": 0.68, "beyond": 0.11}, "localised_orbitals": [{"eV": 0.6, "spin": "both", "filling": 1.0, "share_on_the_near_atoms": 0.89, "largest_shares": {"Hf212": 0.27, "Hf191": 0.25, "Hf113": 0.13}}], "included_correction_for_periodic_images_eV": 0.0, "near_atoms_angstrom": {"Hf191": [1.33, -1.44, -0.16], "Hf212": [-1.97, 0.15, 0.01], "Hf113": [0.83, 1.95, 0.11], "O164": [2.08, 0.24, -1.02], "O210": [-1.26, 2.11, 0.19], "O101": [0.91, 1.54, 2.17], "O103": [-1.83, -1.23, 1.9], "O168": [0.62, 2.15, -1.92], "O158": [0.8, -1.93, -2.15], "O105": [2.74, -0.45, 1.16], "O110": [0.42, -2.82, 1.18], "O214": [-2.75, 0.83, -1.73], "Ga1": [2.12, 0.21, 2.79], "O175": [-3.28, -1.48, -0.46], "Ga6": [-0.64, -2.44, 2.69], "Hf165": [2.07, 1.01, -2.88], "O109": [-3.37, 0.91, 1.33], "O154": [2.88, 2.44, 0.28], "O197": [2.34, -3.23, -0.5], "O208": [0.53, 4.03, -0.06]}}, "change of HSE06's formation energy in a cell of twice the area, eV": -0.02}], "to_add_to_HSE06's_formation_energies_eV": {"with O from amorphous HfO₂ that is in equilibrium with the element Hf": -5.2}, "agreement_of_the_functionals": {"formation_energies_of_one_sign": "3 of 3"}, "run_times": ["r²SCAN relaxation in our DFT code (215 atoms): 188 s on 16 vCPUs (AMD EPYC).", "search of the defect's forms with the learned potential PET-MAD, 2 runs (214 atoms): 479 to 675 s each on 16 vCPUs (AMD EPYC).", "r²SCAN single point with a search for lower states in our DFT code (215 atoms): 187 s on 32 vCPUs (AMD EPYC).", "r²SCAN rough single points on the proposed forms in our DFT code, 2 runs (214 atoms): 142 to 235 s each on 16 vCPUs (AMD EPYC 9755, Intel Xeon 6975P-C).", "r²SCAN relaxation in our DFT code, 10 runs (214 to 215 atoms): 15 to 24 s each on one H100.", "relaxations with a learned potential, and not DFT, 6 runs (214 atoms): 7 to 15 s each on one shared H100.", "r²SCAN single point with a search for lower states in our DFT code, 3 runs (214 atoms): 18 to 32 s each on one H100.", "HSE06 relaxation in our DFT code (215 atoms): 30 s on one H200.", "HSE06 single point with a search for lower states in our DFT code (215 atoms): 75 s on one H200.", "HSE06 relaxation in our DFT code, 7 runs (214 to 430 atoms): 23 to 272 s each on one H100.", "HSE06 single point with a search for lower states in our DFT code, 5 runs (214 atoms): 61 to 77 s each on one H100.", "HISS single point with a search for lower states in our DFT code, 3 runs (214 atoms): 83 to 95 s each on one H100.", "HISS single point with a search for lower states in our DFT code (215 atoms): 84 s on one H200.", "TASK single point with a search for lower states in our DFT code, 3 runs (214 atoms): 20 to 34 s each on one H100.", "TASK single point with a search for lower states in our DFT code (215 atoms): 180 s on 32 vCPUs (AMD EPYC)."]}